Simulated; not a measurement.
{"formula": "AlF3", "space_group": "Cmcm", "property": "Seebeck coefficient against doping and temperature", "of": {"carriers": "holes"}, "method": {"name": "Boltzmann equation at a constant relaxation time, on HSE06's bands with spin–orbit coupling, as our own script fitted them to its levels and r²SCAN's", "program": "The DFT code and BoltzTraP2 26.3.1"}, "notes": ["BoltzTraP2 interpolated the bands from 125 k-points that symmetry leaves distinct, and misses further points near the edges by about 1 meV.", "Each mass is that of one parabolic band with as many holes and the same conductivity or Seebeck coefficient.", "The values without an axis are for grains of all orientations side by side.", "While one sign of carrier conducts, the coefficient depends on how the relaxation time changes with energy, and not on its length. The second set of values has scattering in proportion to the density of states, which in doped crystals missed measurements by more, nearly always falling short, and sometimes had the wrong sign.", "Doping only moves the Fermi level in the static crystal's bands, which is crude at 10²¹ per cm³. Phonon drag and polarons are left out, and whether the crystal can be so doped or so heated isn't calculated.", "The remaining notes are on the crystal's structure and ground state.", "A real form can lie above another if it is made at high pressure or temperature. DFT can also misrank two forms, as r²SCAN puts rutile above anatase, and hcp Co above bcc.", "The gap of a halide in r²SCAN is typically 25 to 35% too narrow, by our tests."], "caution": "Some of these results are doubtful; see the notes after them.", "values": {"net_doping_per_cm3": [1e+18, 1e+19, 1e+20, 1e+21], "seebeck_coefficient_microvolt_per_K": {"300 K": [728, 530, 336, 162], "600 K": [818, 620, 422, 228], "900 K": [854, 656, 458, 260]}, "seebeck_coefficient_with_scattering_by_density_of_states_microvolt_per_K": {"300 K": [642, 445, 253, 112], "600 K": [764, 565, 369, 186], "900 K": [811, 613, 415, 221]}, "seebeck_coefficient_by_axis_microvolt_per_K": {"a": {"300 K": [733, 536, 341, 167], "600 K": [824, 626, 428, 234], "900 K": [870, 672, 474, 277]}, "b": {"300 K": [682, 484, 289, 122], "600 K": [795, 597, 400, 215], "900 K": [852, 654, 456, 263]}, "c": {"300 K": [744, 546, 350, 171], "600 K": [822, 624, 426, 229], "900 K": [851, 653, 454, 256]}}, "conductivity_over_relaxation_time_1e18_per_ohm_m_s": {"300 K": [0.0058, 0.058, 0.57, 5.2], "600 K": [0.0049, 0.049, 0.49, 4.8], "900 K": [0.0042, 0.042, 0.42, 4.1]}, "conductivity_over_relaxation_time_by_axis_1e18_per_ohm_m_s": {"a": {"300 K": [0.0023, 0.023, 0.22, 2.1], "600 K": [0.002, 0.02, 0.2, 2.0], "900 K": [0.0018, 0.018, 0.18, 1.8]}, "b": {"300 K": [0.0039, 0.039, 0.38, 2.7], "600 K": [0.0025, 0.025, 0.24, 2.2], "900 K": [0.002, 0.02, 0.2, 1.9]}, "c": {"300 K": [0.011, 0.11, 1.1, 11], "600 K": [0.01, 0.1, 1.0, 10], "900 K": [0.0089, 0.089, 0.89, 8.7]}}, "fermi_level_below_the_valence_band_top_eV": {"300 K": [-0.15, -0.09, -0.03, 0.05], "600 K": [-0.36, -0.24, -0.12, 0.01], "900 K": [-0.6, -0.42, -0.24, -0.05]}, "conductivity_mass_in_electron_masses": {"300 K": [4.9, 4.9, 4.9, 5.4], "600 K": [5.7, 5.7, 5.7, 5.9], "900 K": [6.6, 6.6, 6.7, 6.9]}, "seebeck_mass_in_electron_masses": {"300 K": [6.2, 6.2, 6.3, 6.8], "600 K": [6.2, 6.2, 6.2, 6.1], "900 K": [5.4, 5.4, 5.4, 5.3]}, "highest_power_factor_over_relaxation_time_1e10_W_per_m_K2_s": {"300 K": 14, "600 K": 25, "900 K": 28}, "doping_at_that_power_factor_per_cm3": {"300 K": 1e+21, "600 K": 1e+21, "900 K": 1e+21}, "seebeck_coefficient_at_that_power_factor_microvolt_per_K": {"300 K": 162, "600 K": 228, "900 K": 260}, "gap_of_these_bands_eV": 10.26}, "structure": {"cell": {"a": 6.927, "b": 11.936, "c": 7.083}, "sites": [["Al", "4a", 0, 0, 0], ["Al", "8d", 0.25, 0.25, 0], ["F", "4c", 0, 0.0274, 0.25], ["F", "8f", 0, 0.2861, 0.0355], ["F", "8g", 0.2223, 0.7269, 0.25], ["F", "16h", 0.1841, 0.1051, 0.5313]], "relaxed_in": "r²SCAN", "starting_structure": "a measured one from the Crystallography Open Database"}, "ground_state": {"method": "r²SCAN", "program": "dft", "energy_above_hull_meV_per_atom": 8, "magnetic_order": "none"}, "notes_on_the_results": {"notes": ["The bands are r²SCAN's, corrected by a fit to HSE06's own levels at 38 k-points. Near the edges the fit misses a point that is left out of it by about 2 meV, on average.", "The bands have a gap of 10.26 eV, against a gap of 8.91 eV in r²SCAN with spin–orbit coupling.", "Within 0.3 eV of their top, the valence bands have maxima at Γ (one valley), at Γ (one valley, 0.07 eV lower) and at Γ (one valley, 0.17 eV lower).", "The highest power factor is sought among the dopings of 10¹⁷ to 10²¹ per cm³ that give the coefficient the carriers' own sign, and leave the Fermi level within 0.5 eV of the gap. At 300, 600 and 900 K it is still rising at one of those limits.", "The remaining notes are on the crystal's structure and ground state.", "The crystal lies 8 meV per atom above another structure of this formula, a measured one (COD 1000467) in space group R-3c."], "on_the_method": {"known_error": "In our only tests with gaps over 1 eV in r²SCAN, on three oxides and TiCoSb, whose gaps reach 2.2 eV, it fell short of all 14 measured coefficients, typically by a third."}}, "run_times": {"this_property": ["r²SCAN+SOC single point with band energies, 4 runs (24 atoms, 36 k-points): from 11 s (bands at 8 k-points) to 45 s (bands at 99 k-points) on 16 vCPUs (AMD EPYC), summing to 1.7 min.", "Gaussian-process model of a hybrid's correction to the bands, 3 runs: 2 s each on 4 vCPUs (Intel Xeon), summing to 6 s.", "HSE06+SOC single point with band energies, 4 runs (24 atoms, 3×3×3 k-mesh, light settings): from 54 s (bands at 6 k-points) to 85 s (bands at 9 k-points) on 32 vCPUs (AMD EPYC), summing to 4.6 min.", "BoltzTraP2, band interpolation and Boltzmann transport (24 atoms, 26 bands, 125 irreducible k-points): 6 s on 4 vCPUs (Intel Xeon).", "BoltzTraP2, band interpolation and search for valleys (24 atoms, 26 bands, 125 irreducible k-points): 2 s on 4 vCPUs (Intel Xeon).", "Together these used 2.9 vCPU-hours."]}}